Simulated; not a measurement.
{"formula": "GeSb2Te4", "space_group": "R3m", "property": "point defect", "of": {"defect": "interstitial Te"}, "method": {"name": "DD-RSH-CAM supercell at one k-point, with the atoms held where r²SCAN+rVV10 left them after a search in PBEsol, and corrected for its size", "program": "VASP 6.6.1, with our DFT code for the band gap and the permittivities, and pydefect 0.10.1 for the correction", "known_error": "This sort of defect wasn't checked systematically, but donors' levels deeper than 0.1 eV were 0.4 eV from measured ones on average, and anion vacancies' 0.2 eV."}, "notes": ["Those differ slightly, which adds to the error of any difference between the runs, and can by itself fail a check.", "Only its likeliest places were calculated, so a lower one may have been missed. Only the nearest neighbours are listed, so longer bonds may be left out.", "The remaining notes are on the crystal's structure and ground state.", "Without spin–orbit coupling, a narrow gap in r²SCAN+rVV10 of a compound of Sb, Te, Hg or Tl can be too wide as well as too narrow.", "With spin–orbit coupling a gap in r²SCAN+rVV10 is usually too narrow, so it needn't be nearer the real one than the gap without."], "caution": "Some of these results are doubtful; see the notes after them.", "values": {"host_band_gap_eV": 0.33, "stable_charges": [0, -2], "further_charges_may_be_stable": true, "transition_levels": [{"charges": "0/-2", "above_valence_band_eV": 0.07, "below_conduction_band_eV": 0.26}]}, "structure": {"cell": {"a": 4.223, "c": 42.779}, "sites": [["Ge", "3a", 0, 0, 0], ["Sb", "3a", 0, 0, 0.2422], ["Sb", "3a", 0, 0, 0.4816], ["Te", "3a", 0, 0, 0.1081], ["Te", "3a", 0, 0, 0.3663], ["Te", "3a", 0, 0, 0.6164], ["Te", "3a", 0, 0, 0.8624]], "relaxed_in": "r²SCAN+rVV10", "starting_structure": "a calculated one from the Materials Project"}, "ground_state": {"method": "r²SCAN+rVV10", "program": "our DFT code", "energy_above_hull_meV_per_atom": 17, "magnetic_order": "none"}, "notes_on_the_results": {"notes": ["Charges from +4 to −2 were calculated, in a supercell of 49 atoms whose images lie 11.2 Å apart. There, at one mean-value k-point, away from Γ, VASP relaxed 21 defect structures with PBEsol, and then, with r²SCAN+rVV10, the best at each charge that the defect held. A relaxation stops, often at its first step in the second functional, once it is predicted to gain under 4 meV more in the first or 8 meV in the second, and that gain is counted. One that runs out of steps may have up to 50 meV left. The size correction (after Kumagai and Oba) uses a static permittivity of 23 to 141 by axis, from our DFT code's perturbation theory with r²SCAN. That functional gives this crystal a direct gap of only 0.33 eV, so the permittivity is a rough one, from a coarse k-mesh that avoids the points of high symmetry.", "VASP then ran DD-RSH-CAM on five of the defect's structures and on the perfect cell, with the atoms held. Those are the states that were stable in r²SCAN or might become so, and the hybrid hasn't tested any other charge. The valence-band top is the perfect cell's highest level, moved by r²SCAN's step from its k-point to the true top, and the gap of 0.3 eV is DD-RSH-CAM's by our DFT code. Spin–orbit coupling is left out, and may narrow that gap by up to a few tenths of an eV. DD-RSH-CAM's share of exact exchange falls from 100% at short range to 2% at long range, which is the inverse of the crystal's electronic permittivity, and is half way between at 0.4 Å.", "As the Fermi level rises through the gap, the defect's charge goes from 0 to −2. (0/−2) lies 0.07 eV above the valence-band top and 0.26 eV below the conduction-band bottom. It takes more than one electron at once, but there the charge −1 lies 0.06 eV higher by a hydrogen-like estimate, so near that a negative U isn't shown. No positive state was found to be stable in the gap (though the crossing (+1/0) lies only 0.02 eV inside the valence band).", "Counting from the valence-band top, the study from r²SCAN+rVV10's energies, in HSE06's gap of 0.4 eV, has (0/−2) at 0.04 eV. That puts (0/−2) 0.36 eV below HSE06's conduction-band bottom.", "At a charge of −2, it has 6 Te at 2.98 to 3.14 Å. At a charge of 0, it has 6 Te at 2.92 to 3.17 Å.", "That near the conduction-band bottom, and at so high a charge, (0/−2) may not lie in the gap at all, given the error of the correction for the cell's size.", "The remaining notes are on the crystal's structure and ground state.", "The crystal's relaxation moved far from the starting structure.", "Another structure of this formula, one from Alexandria in space group R-3m, lies 9 meV per atom below the crystal."]}, "run_times": {"this_property": ["Our DFT code, r²SCAN DFPT permittivity and Born charges with their ground state (7 atoms, 196 k-points, 3,136-point k-mesh for the density and further k-points of its own for the field's response): 3.6 min on 16 vCPUs (AMD EPYC).", "Our DFT code, RPA@r²SCAN dielectric matrix at one q-point with its ground state (7 atoms, 4 k-points, 919 empty bands, 150 eV screening cutoff): 15 s on 16 vCPUs (AMD EPYC).", "Our DFT code, DD-RSH-CAM single point (7 atoms, 100 k-points): 38 min on 16 vCPUs (AMD EPYC).", "Our DFT code, DD-RSH-CAM's screened stand-in single point with band energies, 5 runs (7 atoms, 100 k-points): from 48 min (bands at 5 k-points) to 83 min (bands at 19 k-points) on 16 vCPUs (AMD EPYC), summing to 5.7 h.", "Our DFT code, r²SCAN single point, 2 runs (7 atoms): 5 s (49 k-points) and 11 s (196 k-points) on 4 vCPUs (AMD EPYC).", "Our DFT code, r²SCAN single point with band energies, 7 runs (7 atoms): from 9 s (100 k-points, bands at 4 k-points) to 18 s (121 k-points, bands at 88 k-points) on 4 vCPUs (AMD EPYC), summing to 84 s.", "Our DFT code, HSE06 single point with band energies, 2 runs (7 atoms, 100 k-points): 30 min (bands at 3 k-points) and 34 min (bands at 5 k-points) on 16 vCPUs (AMD EPYC).", "Our DFT code, r²SCAN DFPT permittivity and Born charges with their ground state (7 atoms, 49 k-points): 7.0 min on 4 vCPUs (AMD EPYC).", "Our DFT code, r²SCAN DFPT Γ-point phonons with their ground state (7 atoms, 49 k-points): 7.3 min on 16 vCPUs (AMD EPYC).", "pydefect, finite-size charge corrections, 25 runs: 2 to 3 s each on 4 vCPUs, summing to 69 s.", "Its runs, timed or not, include those on the perfect crystal, and the semilocal search for the defect's structures."]}}